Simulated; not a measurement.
{"formula": "Tl2Ba2CaCu2O8", "space_group": "I4/mmm", "property": "relaxed structure and ground state", "method": {"name": "r²SCAN", "program": "dft", "spin_orbit_shift_from": {"band gap": "r²SCAN+SOC", "formation energy": "r²SCAN+SOC"}, "in_general": "The crystal is relaxed with density functional theory in a plane-wave PAW code, using r²SCAN, a meta-GGA functional, with spin. DFT starts from a learned potential's guess (PET-MAD or PET-OMat) where that lies near the starting structure, and from the starting structure too where the guess goes far. A few collinear magnetic orders are tried wherever a moment survives, and the relaxation keeps the starting symmetry unless such an order lowers it. All this is at 0 K, for perfectly ordered crystals, without zero-point energy, spin–orbit coupling, a Hubbard U or long-range dispersion forces.", "caveats": ["r²SCAN binds monovalent Cu in oxides too weakly against divalent Cu and the metal, by about 0.1 eV for each Cu atom in our test against measurement. So it makes Cu₂O unstable against CuO and Cu, though the real one is stable.", "The ground state's runs didn't search the filling of the open d or f shell, so a state of lower energy, perhaps with a gap, may have been missed."]}, "notes": ["r²SCAN binds monovalent Cu in oxides too weakly against divalent Cu and the metal, by about 0.1 eV for each Cu atom in our test against measurement. So it makes Cu₂O unstable against CuO and Cu, though the real one is stable."], "structure": {"cell": {"a": 3.846, "c": 29.985}, "sites": [["Tl", "4e", 0, 0, 0.2878], ["Ba", "4e", 0, 0, 0.1166], ["Ca", "2a", 0, 0, 0], ["Cu", "4e", 0, 0, 0.4496], ["O", "4e", 0, 0, 0.2195], ["O", "4e", 0, 0, 0.3545], ["O", "8g", 0, 0.5, 0.0519]], "relaxed_in": "r²SCAN", "starting_structure": "a calculated one from the Materials Project", "before_relaxation": {"space_group": "I4/mmm", "cell": {"a": 3.889, "c": 30.404}, "sites": [["Tl", "4e", 0, 0, 0.2877], ["Ba", "4e", 0, 0, 0.1172], ["Ca", "2a", 0, 0, 0], ["Cu", "4e", 0, 0, 0.4494], ["O", "4e", 0, 0, 0.2193], ["O", "4e", 0, 0, 0.3544], ["O", "8g", 0, 0.5, 0.0521]]}}, "values": {"volume_Å3_per_atom": 14.78, "density_g_per_cm3": 7.33, "formation_energy_eV_per_atom": -1.708, "cohesive_energy_eV_per_atom": 4.43, "band_gap_eV": 0.0, "formation_energy_with_spin_orbit_eV_per_atom": -1.699, "band_gap_with_spin_orbit_eV": 0.0, "magnetic_order": "antiferromagnetic", "net_spin_moment_μB_per_formula_unit": 0.0, "largest_atomic_spin_moment_μB": 0.44}, "notes_on_the_results": {"notes": ["Relaxed Tl₂Ba₂CaCu₂O₈: space group I4/mmm, 15 atoms in the primitive cell, 14.78 Å³ per atom, 7.33 g/cm³", "Neighbours: Tl has 6 O (1 at 2.00, 1 at 2.05 and 4 at 2.73 Å, the nearest two 180° apart). Ba has 9 O (4 at 2.73, 4 at 2.85 and 1 at 3.09 Å). Ca has 8 O at 2.47 Å [CaO₈ cube]. Cu has 5 O (4 at 1.92 and 1 at 2.85 Å) [CuO₄ square]. O1 has 5 Tl (1 at 2.05 and 4 at 2.73 Å) and 1 Ba at 3.09 Å. O2 has 1 Tl at 2.00 Å, 1 Cu at 2.85 Å and 4 Ba at 2.85 Å. O3 has 2 Cu at 1.92 Å (177° apart), 2 Ca at 2.47 Å and 2 Ba at 2.73 Å. The shortest Cu–Cu distance is 3.02 Å, Ca–Cu 3.11 Å, Ba–Cu 3.37 Å, Ba–Ca 3.50 Å, Tl–Tl 3.54 Å, Ba–Ba 3.85 Å, Ca–Ca 3.85 Å and Tl–Ba 3.95 Å.", "Formation energy: −1.708 eV per atom, from hcp Tl (space group P6_3/mmc), bcc Ba (space group Im-3m), fcc Ca (space group Fm-3m), fcc Cu (space group Fm-3m) and O₂ molecules.", "Magnetism: antiferromagnetic, with no net moment. Spins are opposed in all of the Cu–Cu pairs at 3.02 Å and in all at 3.85 Å. The pairs that O bridges at over 140° are Cu–O–Cu at 3.85 Å (177°), all opposed. The moments within atomic spheres, whose radii are about 0.4 of each atom's shortest bond and so grow with it, are Cu ±0.44 μB.", "This is the lowest state found from ten collinear starts. On the structure relaxed from parallel spins, rougher runs with fewer k-points give the states these energies in meV per Cu, by the share of Cu–Cu pairs that are opposed: this order (all at 3.02 Å, all at 3.84 Å and half at 12.30 Å), −48; none at 3.02 Å, all at 3.84 Å and half at 12.30 Å, −45; all at 3.02 Å, none at 3.84 Å and none at 12.30 Å (0.2 μB on Cu), −6.3; none at 3.02 Å, none at 3.84 Å and all at 12.30 Å (0.2 μB on Cu), −4.5; no moments, 0. With each relaxed and with the full k-points, this state lies 33 meV per Cu below the state without moments.", "Band gap (r²SCAN): none, so it is a metal. The density of states at the Fermi level, averaged over about 0.1 eV, is 0.09 per eV per atom.", "In r²SCAN it is a metal with spin–orbit coupling and without it. The coupling hardly changes the density of states at the Fermi level.", "Spin moments in μB with the coupling (and without it, on the same k-mesh), given without their signs, and started from the ground state's own along c: Cu 0.45 (0.45). Orbital moments aren't counted.", "In r²SCAN the coupling raises the formation energy by 0.009 eV per atom, to −1.699."]}, "run_times": {"this_calculation": ["r²SCAN single point, 8 runs (15 atoms): from 14 s (128 k-points, light settings) to 38 s (81 k-points, spin-polarised, light settings) on 4 vCPUs (Intel Xeon), summing to 3.1 min.", "r²SCAN single point, 7 runs (30 atoms, spin-polarised): from 8 s (64 k-points, light settings) to 33 s (196 k-points) on 16 vCPUs, summing to 1.7 min.", "r²SCAN relaxation, 5 runs (spin-polarised): from 16 s (15 atoms, 200 k-points, 5 steps) to 85 s (30 atoms, 196 k-points, 6 steps) on 16 vCPUs, summing to 2.8 min.", "r²SCAN single point (30 atoms, 196 k-points, spin-polarised): 2.1 min on 16 vCPUs (AMD EPYC).", "r²SCAN relaxation (30 atoms, 196 k-points, spin-polarised, 7 steps): 12 min on 32 vCPUs (Intel Xeon).", "r²SCAN single point with band energies (30 atoms, 196 k-points, bands at 123 k-points, spin-polarised): 64 s on 16 vCPUs (AMD EPYC).", "r²SCAN single point with density of states (30 atoms, 60 k-points, 480-point k-mesh for the density of states, spin-polarised): 63 s on 16 vCPUs (AMD EPYC).", "r²SCAN+SOC single point with density of states (30 atoms, 60 k-points, 480-point k-mesh for the density of states): 18 min on 16 vCPUs (Intel Xeon).", "Together these used 14 vCPU-hours."]}}